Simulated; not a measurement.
{"formula": "Bi2Te3", "space_group": "R-3m", "property": "quasiparticle band gap", "method": {"name": "G₀W₀ from r²SCAN, without phonons or spin–orbit coupling", "program": "dft", "known_error": "In our tests on nine simple compounds of Tl, Pb or Bi, G₀W₀ from r²SCAN was 0.7 eV too wide on average without spin–orbit coupling."}, "notes": ["Spin–orbit coupling on Bi and Te can narrow the gap by tenths of an eV or more where their p or d states form a band edge, above all a degenerate one.", "The DFT code gives the quasiparticle levels, and our own scripts extrapolate them in plane waves and k-points and interpolate them onto a denser mesh of k-points.", "The remaining notes are on the crystal's structure and ground state.", "The ground state's two gaps alone don't show whether spin–orbit coupling has inverted the bands."], "caution": "Some of these results are doubtful; see the notes after them.", "structure": {"cell": {"a": 4.393, "c": 31.47}, "sites": [["Bi", "6c", 0, 0, 0.3982], ["Te", "3a", 0, 0, 0], ["Te", "6c", 0, 0, 0.2141]], "relaxed_in": "r²SCAN+rVV10", "starting_structure": "a measured one from the Crystallography Open Database"}, "values": {"band_gap_eV": 0.88, "gap_type": "direct", "valence_top_at": "Γ", "conduction_bottom_at": "Γ", "least_direct_gap_eV": 0.88, "numerical_error_eV": 0.05, "quasiparticle_weight_at_valence_top": 0.76, "quasiparticle_weight_at_conduction_bottom": 0.78, "gap_between_the_same_states_in_r²SCAN_eV": 0.72, "gap_between_the_same_states_with_bare_exchange_eV": 4.4, "band_gap_with_spin_orbit_eV": null}, "measured": ["The measured band gap is 0.175 eV, a direct gap, at 2 K, by Landau-level spectroscopy, on a film, taken here to be of the form with space group R-3m (Mohelský et al., arXiv:2004.13565, 2020).", "A measured gap includes the effects of vibrations and of spin–orbit coupling, which usually narrow it, and an optical one is lower again by the exciton's binding. Where the gap is indirect, a value that isn't said to be direct or indirect may be the lowest direct gap.", "Measured: band gap 0.14 eV (300 K, optical absorption).", "Measured: band gap 0.13 eV (tetradymite-type, 300 K).", "Measured: band gap 0.15 eV (300 K).", "Measured: smallest direct gap 0.18 eV."], "ground_state": {"method": "r²SCAN+rVV10", "program": "dft", "energy_above_hull_meV_per_atom": 0, "band_gap_eV": 0.7, "band_gap_with_spin_orbit_eV": 0.07, "magnetic_order": "none"}, "notes_on_the_results": {"notes": ["G₀W₀ starts from r²SCAN without rVV10, whose gap on this structure is 0.72 eV.", "On 100 k-points, with the screening and the empty bands cut off at 100 eV, G₀W₀'s gap is an unconverged 0.81 eV. Extrapolating the mesh, from 32 and 100 points, changes that by 0.00 eV. Extrapolating the basis, by runs with harder PAW files and cutoffs of up to 260 eV on a coarser mesh, and by a remainder that is fitted to higher cutoffs in small cells, changes it by +0.07 eV. The numerical error is about ±0.05 eV, mostly from the basis.", "The gap with spin–orbit coupling isn't given as a value. The coupling leaves r²SCAN with a least direct gap of 0.18 eV, too narrow to rule out an inversion of the bands. Adding its shifts all the same would leave 0.24 eV, which may be far out. If the bands are inverted, the shifts go to the wrong states, and that figure is too wide by about twice r²SCAN's inverted gap.", "The remaining notes are on the crystal's structure and ground state.", "Learned potentials relaxed some other structures of this formula and put them higher, and DFT didn't calculate them, so one may still be lower."]}, "run_times": {"this_property": ["G₀W₀@r²SCAN quasiparticle energies with their ground state, 5 runs (5 atoms): from 11 s (4 k-points, 437 bands, 100 eV screening cutoff) to 5.5 min (4 k-points, 1,716 bands, 260 eV screening cutoff) on 4 vCPUs (Intel Xeon), summing to 9.2 min.", "G₀W₀@r²SCAN quasiparticle energies with their ground state (5 atoms, 100 k-points, 437 bands, 100 eV screening cutoff): 21 min on 16 vCPUs (Intel Xeon).", "r²SCAN+rVV10 single point with band energies, 2 runs (5 atoms, 144 k-points): 7 s (bands at 16 k-points) and 17 s (bands at 2 k-points) on 4 vCPUs (Intel Xeon).", "r²SCAN single point, 2 runs (5 atoms): 3 s (64 k-points) and 7 s (338 k-points) on 4 vCPUs (Intel Xeon).", "r²SCAN single point with band energies, 4 runs (5 atoms): from 5 s (144 k-points, bands at 23 k-points) to 9 s (144 k-points, bands at 94 k-points) on 4 vCPUs (Intel Xeon), summing to 24 s.", "r²SCAN+SOC single point with band energies (5 atoms, 100 k-points, with a search for the band edges): 50 s on 16 vCPUs (Intel Xeon).", "r²SCAN+SOC single point with band energies (5 atoms, 100 k-points, bands at 8 k-points): 34 s on 4 vCPUs (Intel Xeon).", "Together these used 6.6 vCPU-hours."]}}